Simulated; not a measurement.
{"formula": "TiCoCu", "space_group": "Cmcm", "property": "Bader charges", "method": {"name": "r²SCAN, with Bader's analysis of the density", "program": "our DFT code", "known_error": "In our tests on over 100 crystals, our DFT code's and VASP's mean charges of an element differed by 0.01 e in the median, and by about 0.3 e at most, in perchlorates, where our DFT code's match a calculation with all the electrons."}, "notes": ["A Bader charge is not an oxidation state: in a salt it's usually smaller, and in an alloy it also counts how the atoms share the space.", "Our own script averages the atoms' charges, and gives any maximum of the density on a bond between two like atoms of a non-metal or metalloid to those atoms.", "Electrons between the atoms, as in an electride, count as an atom's unless the density has a maximum there.", "The remaining notes are on the crystal's structure and ground state.", "r²SCAN puts the magnetic metals Cr, Fe and Co too low in energy beside many of their compounds, so one that has been made can seem unstable, most of all where that element is among its competing phases."], "caution": "The crystal's structure or ground state is in some doubt; see the notes after the results.", "values": {"mean_charges_e": {"Ti": 1.36, "Co": -0.97, "Cu": -0.4}, "mean_basin_volumes_Å3": {"Ti": 10.0, "Co": 14.9, "Cu": 12.9}}, "structure": {"cell": {"a": 3.969, "b": 8.06, "c": 4.726}, "sites": [["Ti", "4c", 0, 0.2999, 0.25], ["Co", "4c", 0, 0.6095, 0.25], ["Cu", "4a", 0, 0, 0]], "relaxed_in": "r²SCAN", "starting_structure": "a guess, made by putting other elements into a known structure and scaling its cell"}, "ground_state": {"method": "r²SCAN", "program": "our DFT code", "energy_above_hull_meV_per_atom": 164, "magnetic_order": "none"}, "notes_on_the_results": {"notes": ["The remaining notes are on the crystal's structure and ground state.", "Another structure of this formula, one from Alexandria in space group Cmcm too but with its atoms arranged differently, lies 100 meV per atom below the crystal."]}, "run_times": {"this_property": ["Our DFT code, r²SCAN single point with Bader charges (6 atoms, 1,280 k-points): 60 s on 4 vCPUs (Intel Xeon)."]}}